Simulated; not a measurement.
{"formula": "CsCrUO6", "space_group": "P2_1/c", "property": "relaxed structure and formation energy", "method": {"name": "r²SCAN+U (U = 1 eV on Cr and 1 eV on uranium)", "program": "dft", "known_error": "On oxides and halides of Ce and uranium in our tests, it missed measured formation enthalpies by 0.04 eV per atom on average."}, "notes": ["A learned potential took the relaxation's first steps, and DFT finished it. No distortion of lower symmetry was looked for, except any that an order of spins or orbitals brings, so the crystal may be unstable against one.", "The values with spin–orbit coupling rest on a further run, with no atom moved and the spins started along c. All the others leave it out.", "The hull is built from a list of measured and predicted phases of these elements, in the same method. Most of those were relaxed by a learned potential and then loosely by DFT, which in a few left the potential's cell as it was.", "The energies of the metals with a U, and of O₂, F₂ and Cl₂, each have a shift that is fitted to measured formation enthalpies.", "A label such as O1 counts that element's sites, in the structure's order.", "The formation energy is relative to bcc Cs, Cr's fitted energy, uranium's fitted energy and O₂'s fitted energy.", "Our list of phases has no other structure of this formula, so none was compared.", "Uranium has no stable isotope, so this crystal is radioactive.", "The formation energy isn't corrected for spin–orbit coupling.", "In our tests on oxides, the gap in r²SCAN with a U missed measured ones by 0.5 eV on average, and was about as often too wide as too narrow.", "With spin–orbit coupling a gap in r²SCAN+U is usually too narrow, so it needn't be nearer the real one than the gap without.", "r²SCAN+U can choose the wrong magnetic order, or give one to a crystal that really has none."], "caution": "Some of these results are doubtful; see the notes after them.", "structure": {"cell": {"a": 7.405, "b": 8.36, "c": 10.562, "beta": 106.36}, "sites": [["Cs", "4e", 0.0398, 0.2357, 0.3672], ["Cr", "4e", 0.3941, 0.6431, 0.9431], ["U", "4e", 0.4883, 0.0177, 0.1777], ["O", "4e", 0.1758, 0.6329, 0.9277], ["O", "4e", 0.2376, 0.0555, 0.1206], ["O", "4e", 0.2623, 0.0213, 0.7602], ["O", "4e", 0.4293, 0.7105, 0.7878], ["O", "4e", 0.4651, 0.0594, 0.3956], ["O", "4e", 0.4749, 0.6592, 0.5068]], "relaxed_in": "r²SCAN+U (U = 1 eV on Cr and 1 eV on uranium)", "before_relaxation": {"source": "a measured one from the Crystallography Open Database", "space_group": "P2_1/c", "cell": {"a": 7.264, "b": 8.38, "c": 10.51, "beta": 106.4}, "sites": [["Cs", "4e", 0.0434, 0.2367, 0.3679], ["Cr", "4e", 0.3947, 0.6443, 0.9435], ["U", "4e", 0.4881, 0.0186, 0.1786], ["O", "4e", 0.1709, 0.637, 0.9287], ["O", "4e", 0.2355, 0.0563, 0.1208], ["O", "4e", 0.2595, 0.0187, 0.7602], ["O", "4e", 0.424, 0.7099, 0.7834], ["O", "4e", 0.4663, 0.0518, 0.3926], ["O", "4e", 0.478, 0.6575, 0.5132]]}}, "values": {"formation_energy_eV_per_atom": -2.628, "energy_above_hull_meV_per_atom": 0, "band_gap_eV": 1.91, "gap_is_direct": false, "least_direct_gap_eV": 1.93, "density_g_per_cm3": 5.49, "volume_Å3_per_atom": 17.43, "magnetic_order": "antiferromagnetic", "kind_of_order_is_decided_in_this_method": true, "net_moment_μB_per_formula_unit": 0.0, "band_gap_with_spin_orbit_eV": 1.74, "dimensions_of_bonding": 3, "is_polar": false, "nearest_neighbours_Å": {"Cr–O": 1.58, "U–O": 1.81, "Cs–O": 3.03}, "neighbours": {"Cs": "11 O at 3.03 to 3.65 Å", "Cr": "5 O (1 at 1.58 and 4 at 1.82 to 1.88 Å) [CrO₅ square pyramid]", "U": "7 O (2 at 1.81 and 5 at 2.31 to 2.38 Å, the nearest two 178° apart) [distorted UO₇ pentagonal bipyramid]", "O1": "1 Cr at 1.58 Å and 3 Cs (1 at 3.15, 1 at 3.25 and 1 at 3.26 Å)", "O2": "1 U at 1.81 Å and 3 Cs (1 at 3.19, 1 at 3.40 and 1 at 3.65 Å)", "O3": "1 U at 1.81 Å and 2 Cs at 3.03 and 3.12 Å", "O4 and O6": "1 Cr at 1.82 Å, 2 U at 2.31 to 2.36 Å and 1 Cs at 3.43 to 3.57 Å", "O5": "2 Cr at 1.86 and 1.88 Å (103° apart), 1 U at 2.38 Å and 1 Cs at 3.41 Å"}, "shortest_distances_of_other_pairs_Å": {"Cr–Cr": 2.93, "Cr–U": 3.32, "U–U": 3.82}, "lowest_mixture_of_other_formulas": [{"formula": "CsU3O9", "space_group": "Cmmm", "share_of_atoms": 0.361, "formation_energy_eV_per_atom": -3.194, "structure_is_from": "Alexandria"}, {"formula": "CsCr3O8", "space_group": "C2/m", "share_of_atoms": 0.333, "formation_energy_eV_per_atom": -1.967, "structure_is_by_analogy": true}, {"formula": "Cs2CrO4", "space_group": "Pnma", "share_of_atoms": 0.194, "formation_energy_eV_per_atom": -2.105, "structure_is_from": "the Materials Project"}, {"formula": "UO3", "space_group": "I4/mmm", "share_of_atoms": 0.111, "formation_energy_eV_per_atom": -3.15, "structure_is_from": "our own calculations"}], "energy_above_that_mixture_meV_per_atom": -60}, "measured": ["Measured at an unlisted temperature: a = 7.264 Å, b = 8.380 Å, c = 10.510 Å and β = 106.40° (Locock et al., Chemistry of Materials, 2004; COD 4001607). The relaxed volume is 2.2% larger. In the measured cell, the relaxed fractional coordinates put every atom within 0.08 Å of its measured place.", "Measured: volume 17.05 Å³/atom (293 K, diffraction)."], "notes_on_the_results": {"notes": ["Through its 5 O, Cr shares edges with 1 Cr and 2 U, and corners with 2 U. Through its 7 O, U shares edges with 2 Cr and 1 U, and corners with 2 Cr and 2 U. That count leaves out Cs.", "The CsCr₃O₈ in the mixture lies 6 meV per atom below a measured form, which is in space group Pnma (COD 1542252).", "The relaxed crystal is itself among the listed phases, one from the Materials Project, and the Materials Project or the COD lists a sample in its space group.", "Occupations of the d and f shells' natural orbitals, out of 1 for each spin, with U = 1 eV on Cr and 1 eV on uranium: Cr, majority 0.97, 0.46, 0.44, 0.43, 0.39 and minority 0.39, 0.37, 0.34 × 2, 0.17; U, 0.56, 0.25, 0.24, 0.10, 0.08, 0.04, 0.03 in both spins.", "The electrons with a U may settle in several states, and this is the lowest that a search found in this cell.", "The band gap is indirect, from the zone-boundary point k = (0, 0, 0.5) to the zone-boundary point k = (0.5, 0.5, −0.5). The least direct gap lies at the zone-boundary point k = (0.5, 0.5, −0.5). Here k is in the reciprocal axes of the conventional cell.", "Its band edges weren't searched for again with spin–orbit coupling, so its gap with that may be too wide."]}, "run_times": {"relaxation_and_ground_state": ["The learned potential PET-OMat, first guess at the structure, which DFT may not use (36 atoms): 12 s on 4 vCPUs (Intel Xeon).", "r²SCAN+U single point, 22 runs (spin-polarised): from 25 s (36 atoms, 12 k-points, light settings) to 87 s (36 atoms, 60 k-points) on 16 vCPUs (AMD EPYC), summing to 19 min.", "r²SCAN+U single point (36 atoms, 18 k-points, light settings): 49 s on 4 vCPUs (AMD EPYC).", "r²SCAN+U search for the lowest filling of the orbitals (36 atoms, 6 k-points, spin-polarised, light settings): 3.5 min on 4 vCPUs (AMD EPYC).", "r²SCAN+U search for the lowest filling of the orbitals (36 atoms, 6 k-points, spin-polarised, light settings): 16 s on 16 vCPUs (AMD EPYC).", "r²SCAN+U relaxation (36 atoms, 18 k-points, spin-polarised, 8 steps): 3.7 min on 16 vCPUs (AMD EPYC).", "r²SCAN+U single point with band energies, 3 runs (36 atoms, spin-polarised): from 54 s (12 k-points, bands at 14 k-points) to 4.7 min (60 k-points, bands at 95 k-points) on 16 vCPUs (AMD EPYC), summing to 8.7 min.", "r²SCAN+U+SOC single point with band energies (36 atoms, 12 k-points, bands at 14 k-points): 5.3 min on 16 vCPUs (AMD EPYC).", "Together these used 10 vCPU-hours."]}}